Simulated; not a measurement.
{"material": "amorphous ScYO₃ on 4H-SiC", "family": "amorphous insulators on GaN and silicon carbide", "design": {"channel": "4H-SiC", "host": "Y", "guest": "Sc", "share": 0.5, "nitrogen": 0}, "what": "one cell of amorphous ScYO₃", "formula": "Sc20Y20O60", "method": "Quenched from the melt with the learned potential PET-MAD, which also gave the vibrations, and relaxed with its cell in r²SCAN (our DFT code). The gap with vibrations is from one snapshot, so its difference from the gap at rest is noisy. A gap is at Γ. It passes over one filled level for every 20 anions, and up to as many empty ones that are spread over fewer than ten atoms. The optical permittivity is from r²SCAN in VASP.", "check_against_measurements": {"summary": "Barriers for holes were compared with 18 photoemission values from three groups, mostly of simple oxides on GaN. A change of insulator within one group's values was 0.63 eV off, against 1.03 eV for predicting no change, but among the metal oxides alone it was hardly better than predicting no change. Barriers for electrons failed the same check (1.6 eV off, no better than no change), and oxynitrides, the interface's own dipole and the other properties are unchecked.", "properties": {"barrier for holes": {"bar": "missed, with an error in a change of 0.63 eV, where 0.5 was allowed and predicting no change gives 1.03", "least_change_taken_as_resolved": "0.65 eV"}}, "failed": {"barrier for electrons": "an error in a change of 1.63 eV, against a bar of 0.50 and 1.60 for predicting no change"}}, "known_limit": "Against 12 measured cases on GaN and SiC, ten of this method's conduction edges were within about 0.8 eV, as often high as low. MgO's was about 3 eV too low, and that of an oxide of Al and Ti 1.5 eV too high. So a change in the barrier for electrons between insulators was no better than predicting none.", "caveats": ["By our own rule, a cell is partly crystallised if its cations' strongest Bragg peak is over half a perfect crystal's. Glassy ones have 0.15 to 0.4 of it, and some lie between.", "The hybrid's gaps of these glasses can miss those of real films by about 2 eV either way. Silica's is 9.9 eV against a measured 8.9 (Afanas'ev and Stesmans, 2000), and MgO's barriers on GaN are 2.3 eV for holes and 0.1 for electrons, against a measured 1.2 and 2.8 (Supardan and colleagues, 2019)."], "quench_ps": 13.8, "partly_crystallised": false, "density_g_cm3": 4.358, "optical_permittivity_zz": 3.976, "gap_ev": {"r2scan": 4.17, "hse06": 5.205, "dielectric_dependent_pbe0": 5.959, "dielectric_dependent_pbe0_with_vibrations": 5.64}, "cations": {"Sc": {"anions_around": 5.4, "median_bond_angstrom": 2.089}, "Y": {"anions_around": 6.55, "median_bond_angstrom": 2.298}}, "largest_force_left_ev_angstrom": 0.049, "structure_from_learned_potential": {"lattice_angstrom": [[11.192, 0.0, 0.0], [0.0, 11.192, 0.0], [0.0, 0.0, 11.192]], "sites_fractional": [["Sc", 0.7077, 0.5412, 0.5331], ["Sc", 0.1441, 0.8909, 0.5994], ["Sc", 0.9101, 0.6418, 0.0066], ["Y", 0.3726, 0.6036, 0.8627], ["Y", 0.2171, 0.3476, 0.8102], ["O", 0.0529, 0.4291, 0.717], ["O", 0.3074, 0.5187, 0.4596], ["Sc", 0.6345, 0.8509, 0.5416], ["O", 0.4895, 0.0275, 0.8393], ["O", 0.9076, 0.325, 0.2258], ["O", 0.3203, 0.5011, 0.7077], ["O", 0.0492, 0.5545, 0.0892], ["O", 0.8027, 0.203, 0.5482], ["Sc", 0.8475, 0.3066, 0.4102], ["O", 0.3068, 0.4445, 0.961], ["O", 0.8601, 0.6536, 0.6119], ["O", 0.6182, 0.1804, 0.0558], ["O", 0.8177, 0.483, 0.4037], ["Y", 0.3484, 0.245, 0.2367], ["O", 0.4559, 0.8745, 0.0217], ["Y", 0.5572, 0.0139, 0.1257], ["O", 0.0321, 0.3227, 0.4465], ["Sc", 0.8673, 0.7895, 0.7551], ["O", 0.4055, 0.7544, 0.442], ["Y", 0.0483, 0.2205, 0.14], ["O", 0.633, 0.3575, 0.5014], ["Y", 0.5915, 0.8291, 0.8629], ["Sc", 0.6328, 0.1411, 0.883], ["O", 0.1751, 0.1226, 0.2804], ["O", 0.2793, 0.1556, 0.8282], ["O", 0.962, 0.8641, 0.6104], ["O", 0.2652, 0.6988, 0.9974], ["O", 0.5387, 0.6601, 0.1864], ["Y", 0.3919, 0.0724, 0.6772], ["O", 0.1999, 0.7172, 0.5845], ["Y", 0.4731, 0.5739, 0.3579], ["Y", 0.1201, 0.8104, 0.9207], ["Y", 0.4265, 0.3707, 0.5633], ["O", 0.8726, 0.4686, 0.9086], ["O", 0.6546, 0.6973, 0.4328], ["Sc", 0.7447, 0.2699, 0.1416], ["O", 0.066, 0.253, 0.9178], ["O", 0.7627, 0.7009, 0.8844], ["O", 0.7342, 0.1785, 0.3052], ["O", 0.0989, 0.8552, 0.4037], ["Sc", 0.2167, 0.5091, 0.1013], ["Sc", 0.8162, 0.997, 0.3147], ["Y", 0.956, 0.51, 0.2591], ["O", 0.7254, 0.9215, 0.1826], ["O", 0.6905, 0.9761, 0.9487], ["Sc", 0.9531, 0.7461, 0.4742], ["O", 0.8276, 0.615, 0.1611], ["O", 0.1579, 0.9925, 0.0123], ["Sc", 0.9223, 0.538, 0.7444], ["O", 0.5205, 0.5513, 0.5557], ["O", 0.2085, 0.9196, 0.7723], ["O", 0.502, 0.0301, 0.31], ["O", 0.7556, 0.4646, 0.6986], ["O", 0.7133, 0.8766, 0.7003], ["Y", 0.2187, 0.7004, 0.3781], ["Y", 0.5924, 0.1469, 0.4486], ["Y", 0.1605, 0.1718, 0.4812], ["O", 0.2445, 0.2923, 0.6123], ["O", 0.188, 0.352, 0.1819], ["O", 0.9991, 0.6804, 0.834], ["O", 0.2964, 0.8572, 0.2493], ["Sc", 0.6893, 0.4876, 0.8838], ["Y", 0.1185, 0.9437, 0.221], ["Sc", 0.375, 0.658, 0.602], ["Y", 0.0956, 0.0763, 0.8205], ["O", 0.5312, 0.2056, 0.648], ["O", 0.5431, 0.5822, 0.9383], ["O", 0.394, 0.2273, 0.4265], ["O", 0.6358, 0.3237, 0.843], ["O", 0.8651, 0.1889, 0.0286], ["O", 0.4549, 0.741, 0.7401], ["O", 0.7337, 0.9864, 0.4785], ["O", 0.8617, 0.8232, 0.3503], ["O", 0.8004, 0.1708, 0.7825], ["Sc", 0.8952, 0.2886, 0.8872], ["Sc", 0.3869, 0.9349, 0.4048], ["Sc", 0.3786, 0.7525, 0.1309], ["Y", 0.8561, 0.0392, 0.6386], ["O", 0.9509, 0.0437, 0.203], ["O", 0.47, 0.4084, 0.2382], ["O", 0.6863, 0.4244, 0.0663], ["O", 0.2685, 0.0044, 0.5257], ["O", 0.5041, 0.9702, 0.5439], ["O", 0.98, 0.81, 0.0603], ["Sc", 0.337, 0.03, 0.9555], ["Sc", 0.6945, 0.2953, 0.667], ["O", 0.3836, 0.1188, 0.0914], ["Sc", 0.5339, 0.4935, 0.0987], ["Y", 0.8649, 0.9712, 0.0275], ["Y", 0.7182, 0.7351, 0.2503], ["Y", 0.1348, 0.4633, 0.5412], ["O", 0.9451, 0.9431, 0.8422], ["O", 0.3062, 0.6089, 0.2235], ["O", 0.0533, 0.0844, 0.6275], ["O", 0.0517, 0.5994, 0.4075]]}, "structure_after_r2scan": {"lattice_angstrom": [[11.282, 0.044, -0.335], [0.044, 11.056, -0.19], [-0.335, -0.19, 11.125]], "sites_fractional": [["Sc", 0.7102, 0.5377, 0.5316], ["Sc", 0.1414, 0.8951, 0.6022], ["Sc", 0.9283, 0.6449, 0.0164], ["Y", 0.3706, 0.6168, 0.8685], ["Y", 0.2212, 0.3522, 0.8192], ["O", 0.0692, 0.4392, 0.7184], ["O", 0.3157, 0.5205, 0.4615], ["Sc", 0.6171, 0.8465, 0.525], ["O", 0.4691, 0.0297, 0.8381], ["O", 0.9112, 0.3129, 0.2234], ["O", 0.3239, 0.5069, 0.7099], ["O", 0.0609, 0.5559, 0.109], ["O", 0.7947, 0.1932, 0.5346], ["Sc", 0.8585, 0.2948, 0.4032], ["O", 0.3252, 0.4511, 0.9758], ["O", 0.8608, 0.6446, 0.6086], ["O", 0.5933, 0.2015, 0.0492], ["O", 0.8147, 0.4671, 0.4013], ["Y", 0.351, 0.2274, 0.2463], ["O", 0.4657, 0.8637, 0.0236], ["Y", 0.5502, 0.0242, 0.1169], ["O", 0.0354, 0.3253, 0.4511], ["Sc", 0.8577, 0.7841, 0.7514], ["O", 0.4163, 0.7679, 0.4493], ["Y", 0.057, 0.2017, 0.1344], ["O", 0.6264, 0.353, 0.5142], ["Y", 0.5902, 0.8388, 0.859], ["Sc", 0.6075, 0.1552, 0.8787], ["O", 0.1803, 0.1105, 0.2874], ["O", 0.2642, 0.16, 0.8235], ["O", 0.9612, 0.8544, 0.6124], ["O", 0.2584, 0.7158, 0.9959], ["O", 0.5273, 0.642, 0.1736], ["Y", 0.3889, 0.0978, 0.6694], ["O", 0.2089, 0.719, 0.5856], ["Y", 0.4739, 0.5692, 0.3511], ["Y", 0.1096, 0.8245, 0.9179], ["Y", 0.4377, 0.3785, 0.5747], ["O", 0.8862, 0.4817, 0.9153], ["O", 0.6531, 0.686, 0.4156], ["Sc", 0.7448, 0.2672, 0.1358], ["O", 0.0704, 0.2697, 0.9312], ["O", 0.7604, 0.7148, 0.8939], ["O", 0.7265, 0.1708, 0.2909], ["O", 0.091, 0.8503, 0.4067], ["Sc", 0.2235, 0.493, 0.1172], ["Sc", 0.8085, 0.9862, 0.3064], ["Y", 0.9572, 0.4996, 0.2616], ["O", 0.7167, 0.9134, 0.1655], ["O", 0.6844, 0.0009, 0.9337], ["Sc", 0.949, 0.7387, 0.4707], ["O", 0.837, 0.6131, 0.1568], ["O", 0.1295, 0.0175, 0.0126], ["Sc", 0.9288, 0.5336, 0.7461], ["O", 0.5295, 0.5616, 0.5599], ["O", 0.1949, 0.9288, 0.7838], ["O", 0.4884, 0.0415, 0.2983], ["O", 0.7566, 0.4686, 0.7038], ["O", 0.7035, 0.8667, 0.6868], ["Y", 0.2196, 0.7022, 0.3824], ["Y", 0.5987, 0.1477, 0.4437], ["Y", 0.156, 0.1702, 0.482], ["O", 0.2577, 0.288, 0.6186], ["O", 0.1913, 0.3392, 0.1914], ["O", 0.994, 0.6827, 0.8377], ["O", 0.2876, 0.857, 0.2539], ["Sc", 0.7034, 0.4978, 0.8984], ["Y", 0.1026, 0.928, 0.2228], ["Sc", 0.384, 0.6636, 0.6026], ["Y", 0.0704, 0.0942, 0.8177], ["O", 0.5463, 0.2201, 0.6926], ["O", 0.5425, 0.5588, 0.9253], ["O", 0.4035, 0.2213, 0.4442], ["O", 0.7043, 0.3121, 0.8601], ["O", 0.864, 0.1772, 0.0269], ["O", 0.4483, 0.7475, 0.7508], ["O", 0.7234, 0.9735, 0.464], ["O", 0.8561, 0.8124, 0.3404], ["O", 0.8754, 0.1832, 0.7598], ["Sc", 0.8917, 0.2946, 0.9004], ["Sc", 0.3789, 0.9502, 0.4018], ["Sc", 0.3747, 0.7557, 0.1337], ["Y", 0.8563, 0.0286, 0.6269], ["O", 0.9438, 0.0404, 0.2118], ["O", 0.461, 0.3985, 0.2338], ["O", 0.6873, 0.43, 0.0755], ["O", 0.2669, 0.0034, 0.5308], ["O", 0.5055, 0.9903, 0.54], ["O", 0.9903, 0.8177, 0.0704], ["Sc", 0.3182, 0.0287, 0.9376], ["Sc", 0.7165, 0.2939, 0.6711], ["O", 0.3706, 0.1134, 0.0831], ["Sc", 0.5182, 0.4667, 0.0829], ["Y", 0.8584, 0.9713, 0.0219], ["Y", 0.7086, 0.7228, 0.2317], ["Y", 0.15, 0.4713, 0.5491], ["O", 0.9337, 0.9398, 0.8377], ["O", 0.3067, 0.6125, 0.2298], ["O", 0.0508, 0.0738, 0.6113], ["O", 0.0558, 0.5953, 0.412]]}, "run_times": ["r²SCAN and HSE06 on the channel's crystal in our DFT code (8 atoms): 8 s on 16 vCPUs (Intel Xeon).", "melt, quench and vibrations of the glass with PET-MAD, 6 runs (100 atoms): 1,968 to 2,043 s each on 4 vCPUs (AMD EPYC).", "r²SCAN relaxation of the glass in our DFT code, 6 runs (100 atoms): 74 to 296 s each on 16 vCPUs (AMD EPYC).", "levels of the glass in our DFT code, once with HSE06 and twice with dielectric-dependent PBE0, 6 runs (100 atoms): 212 to 437 s each on 16 vCPUs (AMD EPYC, Intel Xeon).", "melt and quench of the insulator on the channel with PET-MAD, 10 runs (275 atoms): 1,069 to 1,766 s each on 16 vCPUs (AMD EPYC).", "r²SCAN relaxation of the stack in our DFT code, 10 runs (371 atoms): 182 to 312 s each on 16 vCPUs (AMD EPYC, Intel Xeon)."]}